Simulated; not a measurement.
{"formula": "BaLa5Te8", "space_group": "I-4", "property": "electric field gradients and quadrupole couplings", "method": {"name": "r²SCAN+rVV10", "program": "dft", "known_error": "In our tests on 74 crystals, 83 quadrupole couplings of various elements lay typically 10% from the measured ones, and within 25% four times in five, though small ones can be far off."}, "notes": ["The gradients are for atoms at rest. Vzz is the tensor's principal value of largest size. A coupling is the size of eQVzz/h, for the isotope's tabulated quadrupole moment Q (Stone, IAEA, INDC(NDS)-0833, 2021). A site's number counts its element's sites in the structure's order.", "Spin–orbit coupling is left out, which can move the gradients at and beside Te. In our tests it moved some heavy elements' by next to nothing, and Bi's in Bi₂Se₃ by over half."], "caution": "Some of these results are doubtful; see the notes after them.", "structure": {"cell": {"a": 9.775, "c": 9.727}, "sites": [["Ba", "2a", 0, 0, 0], ["La", "2c", 0, 0.5, 0.25], ["La", "8g", 0.1271, 0.2514, 0.6278], ["Te", "8g", 0.0752, 0.1781, 0.3072], ["Te", "8g", 0.0784, 0.3333, 0.9497]], "relaxed_in": "r²SCAN+rVV10", "starting_structure": "a calculated one from the Alexandria database"}, "values": {"sites": {"Ba": {"Vzz_1e21_V_per_m2": 2.86, "asymmetry": 0.0, "isotope": "137Ba", "quadrupole_coupling_size_MHz": 16.3, "highest_NQR_line_MHz": 8.15}, "La1": {"Vzz_1e21_V_per_m2": 3.21, "asymmetry": 0.0, "Vzz_axis": "along c", "isotope": "139La", "quadrupole_coupling_size_MHz": 16.0, "highest_NQR_line_MHz": 3.42}, "La2": {"Vzz_1e21_V_per_m2": 4.64, "asymmetry": 0.42, "Vzz_axis": "at 85° to its shortest bond (to Te)", "isotope": "139La", "quadrupole_coupling_size_MHz": 23.1, "highest_NQR_line_MHz": 4.86}, "Te1": {"Vzz_1e21_V_per_m2": -5.53, "asymmetry": 0.43}, "Te2": {"Vzz_1e21_V_per_m2": 4.36, "asymmetry": 0.84}}}, "ground_state": {"method": "r²SCAN+rVV10", "program": "dft", "energy_above_hull_meV_per_atom": 5, "magnetic_order": "none"}, "notes_on_the_results": {"notes": ["At Ba, Te1 and Te2, a coarser mesh of k-points may change the gradient by up to a quarter, or by 0.04 × 10²¹ V/m² where it is small.", "Where the asymmetry is near 1, Vzz's sign and axis say little.", "The remaining notes are on the crystal's structure and ground state.", "The ground state's Fermi level lies about 0.3 eV above a gap of about 1.5 eV, with 1 electron between them for every 14 atoms."]}, "run_times": {"this_property": ["r²SCAN+rVV10 single point with electric field gradients, 2 runs (14 atoms): 33 s (192 k-points) and 42 s (500 k-points) on 16 vCPUs (AMD EPYC)."]}}